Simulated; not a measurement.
{"formula": "La6Al2Ge", "space_group": "P-62m", "property": "electric field gradients and quadrupole couplings", "method": {"name": "r²SCAN", "program": "dft", "known_error": "In our tests on 74 crystals, none a known magnet or with a U, 83 quadrupole couplings lay typically 10% from the measured ones, but small ones can be far off, and in four salts with nearly degenerate d orbitals Fe's Mössbauer splittings were mostly 1.6 to 3 times too large."}, "notes": ["The gradients are for atoms at rest. Vzz is the tensor's principal value of largest size. A coupling is the size of eQVzz/h, for the isotope's tabulated quadrupole moment Q (Stone, IAEA, INDC(NDS)-0833, 2021). A site's number counts its element's sites in the structure's order.", "The gradients are those of the magnetic state, whose order, uneven filling of the orbitals or slight distortion can give a site a gradient or an asymmetry that the structure's symmetry forbids. Where it makes a site's atoms differ, the largest is given. An NQR line leaves out the hyperfine field of that order, which would split it.", "The remaining notes are on the crystal's structure and ground state.", "r²SCAN can give a metal moments that are too large, or that the real one lacks, and can choose the wrong order."], "caution": "Some of these results are doubtful; see the notes after them.", "structure": {"cell": {"a": 8.525, "c": 4.542}, "sites": [["La", "3f", 0.2602, 0, 0], ["La", "3g", 0.6004, 0, 0.5], ["Al", "2c", "1/3", "2/3", 0], ["Ge", "1b", 0, 0, 0.5]], "relaxed_in": "r²SCAN", "starting_structure": "a calculated one from the Alexandria database"}, "values": {"sites": {"La1": {"Vzz_1e21_V_per_m2": 6.59, "asymmetry": 0.23, "isotope": "139La", "quadrupole_coupling_size_MHz": 32.8, "highest_NQR_line_MHz": 7.0}, "La2": {"Vzz_1e21_V_per_m2": 9.94, "asymmetry": 0.66, "isotope": "139La", "quadrupole_coupling_size_MHz": 49.5, "highest_NQR_line_MHz": 10.1}, "Al": {"Vzz_1e21_V_per_m2": 1.13, "asymmetry": 0.0, "Vzz_axis": "along c", "isotope": "27Al", "quadrupole_coupling_size_MHz": 3.99, "highest_NQR_line_MHz": 1.2}, "Ge": {"Vzz_1e21_V_per_m2": -2.34, "asymmetry": 0.0, "isotope": "73Ge", "quadrupole_coupling_size_MHz": 11.1, "highest_NQR_line_MHz": 1.85}}}, "ground_state": {"method": "r²SCAN", "program": "dft", "energy_above_hull_meV_per_atom": 40, "magnetic_order": "ferromagnetic"}, "notes_on_the_results": {"notes": ["By Löwdin's projections, Al's p orbital along the axis of Vzz holds 0.77 electrons, and the two across it 0.79 each on average. These counts move charge from anions to cations, so they compare only between sites with like neighbours, and to about 0.03 electron. In our tests an imbalance of under 0.2 electron followed the gradient poorly.", "At La1, La2 and Ge, a coarser mesh of k-points may change the gradient by up to a quarter, or by 0.04 × 10²¹ V/m² where it is small."]}, "run_times": {"this_property": ["r²SCAN single point with electric field gradients, 2 runs (9 atoms, spin-polarised): 61 s (896 k-points) and 1.8 min (1,800 k-points) on 16 vCPUs (AMD EPYC).", "r²SCAN single point (9 atoms, 432 k-points, spin-polarised): 48 s on 16 vCPUs (AMD EPYC).", "Together these used 58 vCPU-minutes."]}}